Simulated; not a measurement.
{"formula": "Mg4P6N12S", "space_group": "I-43m", "property": "point defect", "of": {"defect": "S on N's site"}, "method": {"name": "HSE06 supercell at one k-point, with the atoms held where r²SCAN left them after a search in PBEsol, and corrected for its size", "program": "VASP 6.6.1, with our DFT code for the band gap and the permittivities, and pydefect 0.10.1 for the correction", "known_error": "This sort of defect wasn't checked systematically, but donors' levels deeper than 0.1 eV were 0.3 eV from measured ones on average, and anion vacancies' 0.5 eV."}, "notes": ["Charges from +1 to −1 were calculated, in a supercell of 92 atoms whose images lie 11.7 Å apart. There, at one mean-value k-point, away from Γ, VASP relaxed eleven defect structures with PBEsol, and then, with r²SCAN, the best at each charge that the defect held. A relaxation stops, often at its first step in the second functional, once it is predicted to gain under 4 meV more in the first or 8 meV in the second, and that gain is counted. One that runs out of steps may have up to 50 meV left. The size correction (after Kumagai and Oba) uses a static permittivity of 7.4.", "Only the nearest neighbours are listed, so longer bonds may be left out.", "The remaining notes are on the crystal's structure and ground state.", "The gap in r²SCAN is typically 20 to 30% too narrow, by our tests."], "caution": "Some of these results are doubtful; see the notes after them.", "values": {"host_band_gap_eV": 6.35, "stable_charges": [1, -1], "transition_levels": [{"charges": "+1/-1", "above_valence_band_eV": 4.35, "below_conduction_band_eV": 2.0}]}, "structure": {"cell": {"a": 8.285}, "sites": [["Mg", "8c", 0.1713, 0.1713, 0.1713], ["P", "12d", 0.25, 0.5, 0], ["N", "24g", 0.1428, 0.1428, 0.4173], ["S", "2a", 0, 0, 0]], "relaxed_in": "r²SCAN", "starting_structure": "a measured one from the Crystallography Open Database"}, "ground_state": {"method": "r²SCAN", "program": "our DFT code", "energy_above_hull_meV_per_atom": 0, "magnetic_order": "none"}, "notes_on_the_results": {"notes": ["VASP then ran HSE06 on three of the defect's structures and on the perfect cell, with the atoms held. Those are the states that were stable in r²SCAN or might become so, and the hybrid hasn't tested any other charge. The valence-band top is the perfect cell's highest level, moved by r²SCAN's step from its k-point to the true top, and the gap of 6.4 eV is HSE06's by our DFT code.", "As the Fermi level rises through the gap, the defect's charge goes from +1 to −1. (+1/−1) lies 4.35 eV above the valence-band top and 2.00 eV below the conduction-band bottom. It takes more than one electron at once (negative U), and there the charge 0 lies 0.56 eV higher.", "Counting from the valence-band top, the study from r²SCAN's energies, in the same gap, has (+1/−1) at 4.39 eV.", "At a charge of +1, it has 2 P at 2.05 Å and 1 Mg at 2.46 Å, where N had 2 P at 1.63 Å and 1 Mg at 2.07 Å, and lies 0.4 Å off the site, and one Mg atom has moved 0.7 Å away from the defect's site. At a charge of −1, it has 1 P at 1.94 Å and 1 Mg at 2.34 Å, where N had 2 P at 1.63 Å and 1 Mg at 2.07 Å (of which 1 P is now 2.95 Å away), and one P atom has moved 1.3 Å away from the defect's site.", "HSE06 often makes so wide a gap too narrow, by a few tenths of an eV or, in the widest, by over 2 eV, so levels may lie further from one edge or both than is given, and one just inside the true gap may be missed."]}, "run_times": {"this_property": ["Our DFT code, r²SCAN single point (23 atoms, 32 k-points): 11 s on 4 vCPUs (AMD EPYC).", "Our DFT code, HSE06 single point with band energies (23 atoms, 3×3×3 k-mesh, bands at 2 k-points): 33 s on 16 vCPUs (AMD EPYC).", "Our DFT code, r²SCAN single point with band energies (23 atoms, 4×4×4 k-mesh, bands at 4 k-points): 13 s on 4 vCPUs (AMD EPYC).", "Our DFT code, r²SCAN DFPT Γ-point phonons, permittivity and Born charges with their ground state (23 atoms, 32 k-points, further k-points of its own for the field's response): 92 s on 16 vCPUs (Intel Xeon).", "pydefect, finite-size charge corrections, 12 runs: 2 to 4 s each on 4 vCPUs, summing to 30 s.", "Its runs, timed or not, include those on the perfect crystal, and the semilocal search for the defect's structures."]}}